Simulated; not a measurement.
{"formula": "MoF3", "space_group": "R-3c", "property": "orbital make-up of the electronic states", "method": {"name": "r²SCAN+U (U = 2.7 eV on Mo), with Löwdin's projections of the states", "program": "our DFT code", "known_error": "In our tests on eleven compounds of Cr to Ni, VASP's U, which acts on other orbitals than our DFT code's, gave the d states 1 to 9 points more of the valence edge, in one made the lowest empty state another band's, and moved the d states' centre up by up to 0.4 eV and the anion's p down by up to 0.6 in the five where those were compared, while another choice of orbitals often changes a share by 10 to 60% of itself."}, "notes": ["Our DFT code projects the states on free atoms' orbitals, made orthogonal by Löwdin's method, and our own script averages over energy, so counts and shares are approximate.", "A shell's centre is the mean energy of the middle 80% of its filled states, over all its element's atoms, and its marks are the means around their 10% and 90% points. Its count includes its share of the bonds, so a formally empty shell has one too.", "What a shell has below the lowest energy that is counted, as in the 2s bands of N, O and F, is left out, so its count can be short.", "Energies are from the valence-band top, and states are counted down to −12 eV. A shell may have gaps between its marks, so its centre is a mean and needn't be a level. Weight in a distant band can pull a mark far out, and the centre too.", "The U lowers the filled states of the shell that it acts on and raises the empty ones, so these figures depend on its size.", "The shares of the highest filled and the lowest empty state are means over any states that are degenerate with them. Those within 0.3 eV can differ, since a flatter band nearby can outweigh that state.", "The rest of the states lies in shells that aren't named, such as most elements' outer s, or in no orbital, as between the atoms. Most metals' empty p shells aren't projected on, so their neighbours' counts and shares take in part of that weight.", "The remaining notes are on the crystal's structure and ground state.", "The gap in r²SCAN+U may be too narrow, but a U on Mo or W can also open a gap in a crystal that is really a metal.", "r²SCAN+U can choose the wrong magnetic order, or give one to a crystal that really has none."], "values": {"filled_shells": {"Mo 4d": {"electrons_per_atom": 3.8, "centre_eV": -2.27, "lower_mark_eV": -6.1, "upper_mark_eV": -0.1}, "F 2p": {"electrons_per_atom": 5.6, "centre_eV": -4.47, "lower_mark_eV": -6.1, "upper_mark_eV": -3.0}}, "shares_within_0.3_eV_of_the_valence_band_top_percent": {"Mo 4d": 71, "F 2p": 26, "the rest": 2}, "shares_within_0.3_eV_of_the_conduction_band_bottom_percent": {"Mo 4d": 87, "F 2p": 4, "the rest": 9}, "shares_of_the_highest_filled_state_percent": {"Mo 4d": 68, "F 2p": 29, "the rest": 4}, "shares_of_the_lowest_empty_state_percent": {"Mo 4d": 87, "F 2p": 3, "the rest": 10}}, "structure": {"cell": {"a": 5.187, "c": 14.612}, "sites": [["Mo", "6b", 0, 0, 0], ["F", "18e", 0.3591, 0, 0.25]], "relaxed_in": "r²SCAN+U (U = 2.7 eV on Mo)", "starting_structure": "a measured one from the Crystallography Open Database"}, "ground_state": {"method": "r²SCAN+U", "program": "our DFT code", "energy_above_hull_meV_per_atom": 0, "magnetic_order": "antiferromagnetic"}, "run_times": {"this_property": ["Our DFT code, r²SCAN+U single point with density of states (8 atoms, 6×6×6 k-mesh, 13×13×13 k-mesh for the density of states, spin-polarised): 19 s on 16 vCPUs (AMD EPYC)."]}}